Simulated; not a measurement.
{"series": "Capture at the (-1/-2) level of O_i in α-Al₂O₃, alone and with a neighbouring defect", "what_changes": "the neighbour", "about": "These values are gathered from the members' own records, and the series may have further members that aren't given here. A pair of members is compared in the methods that have both. The methods disagree on it if two put it in opposite orders, each by more than any stated margin, and it's otherwise too close to tell if one is within that margin. Signs are counted likewise. A percentage is null where the mean size is within the margin. Agreement between methods doesn't show that they're right.", "quantities": [{"quantity": "the level above the valence band, in eV", "methods_and_checks": ["DFT, in supercells of 120 to 224 sites, with the screened hybrid HSE06, r²SCAN with 1/ε∞ of exact exchange (DD-r²SCAN), the middle-range hybrid HISS and plain r²SCAN. Each has its own band edges and its own curves, along the line between the two charges' minima. A small v is a vacancy. HSE06's levels passed their lab check, missing 55 measured ones, mostly in Si, Ge and GaN, by 0.13 eV on average (10% of the gap), while HISS's and r²SCAN's failed it. HSE06's differences within a host missed by 0.14 eV, nearly their own mean size, its only three in oxides were about 0.4 eV too shallow, and no gate oxide or silicon nitride was checked."], "members": [{"member": "O_i", "note": "-1 is never the stable charge.", "HSE06": 3.83, "DD-r²SCAN": 4.85, "HISS": 4.32, "r²SCAN": 3.14}, {"member": "C_Al–O_i", "note": "-2 is never the stable charge. Its own record has further notes.", "HSE06": 6.12, "DD-r²SCAN": 7.05, "HISS": 6.77, "r²SCAN": 5.09}, {"member": "O_i–O_i", "note": "-1 is never the stable charge. Its own record has further notes.", "HSE06": 3.48, "DD-r²SCAN": 4.47, "HISS": 3.93, "r²SCAN": 2.82}, {"member": "Ga_Al–O_i", "note": "-1 is never the stable charge.", "HSE06": 3.79, "DD-r²SCAN": 4.82, "HISS": 4.28, "r²SCAN": 3.1}, {"member": "Ge_Al–O_i", "note": "-2 is never the stable charge.", "HSE06": 6.03, "DD-r²SCAN": 7.11, "HISS": 6.73, "r²SCAN": 5.18}, {"member": "Hf_Al–O_i", "note": "Its own record has further notes.", "HSE06": 7.72, "DD-r²SCAN": 8.74, "HISS": 8.36, "r²SCAN": 6.96}], "agreement": {"margin": 0.03, "all methods": {"on_each_member's_sign": {"agree": 6, "disagree": 0}, "on_each_pair's_order": {"agree": 13, "disagree": 1, "too_close_to_tell": 1}}, "DD-r²SCAN against HSE06": {"on_each_member's_sign": {"agree": 6, "disagree": 0}, "on_each_pair's_order": {"agree": 13, "disagree": 1, "too_close_to_tell": 1}, "mean_difference": 1.01, "mean_absolute_difference_as_percent_of_the_mean_size": 19.6, "mean_absolute_difference_in_changes_between_members_as_percent_of_their_mean_size": 2.9}, "HISS against HSE06": {"on_each_member's_sign": {"agree": 6, "disagree": 0}, "on_each_pair's_order": {"agree": 15, "disagree": 0}, "mean_difference": 0.57, "mean_absolute_difference_as_percent_of_the_mean_size": 11.0, "mean_absolute_difference_in_changes_between_members_as_percent_of_their_mean_size": 6.2}, "r²SCAN against HSE06": {"on_each_member's_sign": {"agree": 6, "disagree": 0}, "on_each_pair's_order": {"agree": 14, "disagree": 1}, "mean_difference": -0.78, "mean_absolute_difference_as_percent_of_the_mean_size": 15.1, "mean_absolute_difference_in_changes_between_members_as_percent_of_their_mean_size": 7.9}}}, {"quantity": "the mean of the two charges' relaxation energies, in eV", "methods_and_checks": ["DFT, in supercells of 120 to 224 sites, with the screened hybrid HSE06, r²SCAN with 1/ε∞ of exact exchange (DD-r²SCAN), the middle-range hybrid HISS and plain r²SCAN. Each has its own band edges and its own curves, along the line between the two charges' minima. A small v is a vacancy. These missed their lab check: 20 in HSE06, mostly in GaN, were too large by 0.17 eV on average (53% of their mean), as an offset and not a factor, though changes within a host were good to 28%."], "members": [{"member": "O_i", "note": "-1 is never the stable charge.", "HSE06": 2.83, "DD-r²SCAN": 3.14, "HISS": 3.11, "r²SCAN": 2.62}, {"member": "C_Al–O_i", "note": "-2 is never the stable charge. Its own record has further notes. HSE06's and r²SCAN's rest on an extended curve.", "HSE06": 3.86, "DD-r²SCAN": 3.66, "HISS": 3.66, "r²SCAN": 3.63}, {"member": "O_i–O_i", "note": "-1 is never the stable charge. Its own record has further notes.", "HSE06": 2.41, "DD-r²SCAN": 2.68, "HISS": 2.67, "r²SCAN": 2.13}, {"member": "Ga_Al–O_i", "note": "-1 is never the stable charge.", "HSE06": 2.62, "DD-r²SCAN": 2.9, "HISS": 2.88, "r²SCAN": 2.4}, {"member": "Ge_Al–O_i", "note": "-2 is never the stable charge.", "HSE06": 1.83, "DD-r²SCAN": 2.04, "HISS": 2.04, "r²SCAN": 1.76}, {"member": "Hf_Al–O_i", "note": "Its own record has further notes. r²SCAN's rests on an extended curve.", "HSE06": 1.14, "DD-r²SCAN": 1.2, "HISS": 1.2, "r²SCAN": 1.12}], "agreement": {"margin": 0.03, "all methods": {"on_each_member's_sign": {"agree": 6, "disagree": 0}, "on_each_pair's_order": {"agree": 15, "disagree": 0}}, "DD-r²SCAN against HSE06": {"on_each_member's_sign": {"agree": 6, "disagree": 0}, "on_each_pair's_order": {"agree": 15, "disagree": 0}, "mean_difference": 0.155, "mean_absolute_difference_as_percent_of_the_mean_size": 9.1, "mean_absolute_difference_in_changes_between_members_as_percent_of_their_mean_size": 19.5}, "HISS against HSE06": {"on_each_member's_sign": {"agree": 6, "disagree": 0}, "on_each_pair's_order": {"agree": 15, "disagree": 0}, "mean_difference": 0.145, "mean_absolute_difference_as_percent_of_the_mean_size": 8.6, "mean_absolute_difference_in_changes_between_members_as_percent_of_their_mean_size": 18.1}, "r²SCAN against HSE06": {"on_each_member's_sign": {"agree": 6, "disagree": 0}, "on_each_pair's_order": {"agree": 15, "disagree": 0}, "mean_difference": -0.172, "mean_absolute_difference_as_percent_of_the_mean_size": 7.0, "mean_absolute_difference_in_changes_between_members_as_percent_of_their_mean_size": 10.6}}}, {"quantity": "the classical barrier to capturing an electron, in eV, where the level is in the gap and the curves give one under 2.5", "methods_and_checks": ["DFT, in supercells of 120 to 224 sites, with the screened hybrid HSE06, r²SCAN with 1/ε∞ of exact exchange (DD-r²SCAN), the middle-range hybrid HISS and plain r²SCAN. Each has its own band edges and its own curves, along the line between the two charges' minima. A small v is a vacancy. These missed their lab check: half of 16 in HSE06 were 0.12 to 2.3 eV where the measured activation energy is under 0.09, so a high one doesn't show that the real capture is slow."], "members": [{"member": "O_i", "note": "-1 is never the stable charge."}, {"member": "C_Al–O_i", "note": "-2 is never the stable charge. Its own record has further notes. HSE06's, DD-r²SCAN's, HISS's and r²SCAN's rest on an extended curve."}, {"member": "O_i–O_i", "note": "-1 is never the stable charge. Its own record has further notes."}, {"member": "Ga_Al–O_i", "note": "-1 is never the stable charge."}, {"member": "Ge_Al–O_i", "note": "-2 is never the stable charge. HSE06's and r²SCAN's rest on an extended curve.", "HSE06": 0.0, "HISS": 0.04, "r²SCAN": 0.0}, {"member": "Hf_Al–O_i", "note": "Its own record has further notes.", "DD-r²SCAN": 0.01, "HISS": 0.0}]}, {"quantity": "the classical barrier to capturing a hole, in eV, where the level is in the gap and the curves give one under 2.5", "methods_and_checks": ["DFT, in supercells of 120 to 224 sites, with the screened hybrid HSE06, r²SCAN with 1/ε∞ of exact exchange (DD-r²SCAN), the middle-range hybrid HISS and plain r²SCAN. Each has its own band edges and its own curves, along the line between the two charges' minima. A small v is a vacancy. These missed their lab check: half of 16 in HSE06 were 0.12 to 2.3 eV where the measured activation energy is under 0.09, so a high one doesn't show that the real capture is slow."], "members": [{"member": "O_i", "note": "-1 is never the stable charge. HSE06's, DD-r²SCAN's and HISS's rest on an extended curve."}, {"member": "C_Al–O_i", "note": "-2 is never the stable charge. Its own record has further notes. HSE06's is not found, as the level stops moving."}, {"member": "O_i–O_i", "note": "-1 is never the stable charge. Its own record has further notes. HSE06's is not found, as the level stops moving."}, {"member": "Ga_Al–O_i", "note": "-1 is never the stable charge. HSE06's and HISS's rest on an extended curve."}, {"member": "Ge_Al–O_i", "note": "-2 is never the stable charge. HSE06's is over 2.5."}, {"member": "Hf_Al–O_i", "note": "Its own record has further notes. HSE06's is over 2.5."}]}]}